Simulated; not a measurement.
{"formula": "PuTe", "space_group": "Pm-3m", "property": "band gap", "method": {"name": "HSE06, without phonons or spin–orbit coupling", "program": "dft"}, "notes": ["HSE06 exaggerates a metal's splitting of the spins, and can make a half-metal of one that really has no such gap, or no moments.", "The calculation keeps the crystal's symmetry, so it could miss a gap that needs orbitals or charges to order, or atoms to pair.", "The remaining notes are on the crystal's structure and ground state.", "A real form can lie above another if it is made at high pressure or temperature. DFT can also misrank two forms, as r²SCAN puts rutile above anatase, and hcp Co above bcc.", "A partly filled 5f shell has several states in r²SCAN, and a calculation can end in one that is up to 0.1 eV per atom above the lowest, with another gap and another ranking of the magnetic orders. In our tests, r²SCAN's volumes for metals with moments on plutonium ran from 6% too small to 10% too large.", "The ground state's moments on plutonium are the spins alone, without the orbital moments that spin–orbit coupling brings. The real moments on plutonium, and their order, may be quite different, and in many such metals they vanish.", "DFT can miss strong correlation in the 5f bands of plutonium, so the real states at the Fermi level may be quite different.", "r²SCAN+rVV10 can give a metal moments that are too large, or that the real one lacks, and can choose the wrong order."], "caution": "Some of these results are doubtful; see the notes after them.", "structure": {"cell": {"a": 3.807}, "sites": [["Pu", "1a", 0, 0, 0], ["Te", "1b", 0.5, 0.5, 0.5]], "relaxed_in": "r²SCAN+rVV10", "starting_structure": "a calculated one from the Materials Project"}, "values": {"band_gap_eV": 0.0, "gap_of_one_spin_eV": 1.22}, "ground_state": {"method": "r²SCAN+rVV10", "program": "dft", "energy_above_hull_meV_per_atom": 29, "band_gap_eV": 0.0, "band_gap_with_spin_orbit_eV": 0.0, "magnetic_order": "ferromagnetic"}, "notes_on_the_results": {"notes": ["It is a half-metal in HSE06: the minority spin has a gap of 1.22 eV, with the Fermi level about 1.0 eV above the gap's lower edge.", "In r²SCAN+rVV10 it is a half-metal too.", "The remaining notes are on the crystal's structure and ground state.", "The crystal lies 29 meV per atom above another structure of this formula, a measured one (COD 1537643) in space group Fm-3m."], "on_the_method": {"known_error": "In our tests HSE06 and r²SCAN disagreed on which magnets are half-metals, as on Co₂MnSi and Co₂FeSi, and we have no test of one spin's gap against measurement."}}, "run_times": {"this_property": ["HSE06 single point with band energies, 2 runs (2 atoms, 256 k-points, bands at 3 k-points, spin-polarised): 40 to 48 s each on 16 vCPUs (AMD EPYC).", "PBEsol+U single point, 3 runs (2 atoms, 54 k-points, spin-polarised): 3 s each on 4 vCPUs (AMD EPYC), summing to 9 s.", "PBEsol+U search for the lowest filling of the orbitals (2 atoms, 54 k-points, spin-polarised, light settings): 3 s on 4 vCPUs (AMD EPYC).", "Together these used 24 vCPU-minutes."]}}